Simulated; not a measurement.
{"formula": "Rb3K2OsO6", "space_group": "C2/m", "property": "band gap", "method": {"name": "HSE06, without phonons or spin–orbit coupling", "program": "dft", "known_error": "In our one test on a magnet of a 4d or 5d metal HSE06's gap was about 2 eV wider than the measured one, and in 44 magnetic insulators of 3d metals it missed by 0.7 eV on average."}, "notes": ["The least direct gap is taken within one spin.", "HSE06's band edges were sought on its k-mesh, at points where the ground state's bands lie at or near their edges, and where its own levels pointed to a narrower gap. So a place that symmetry doesn't fix is usually taken from those bands, and is only rough.", "Spin–orbit coupling, which is left out, may change this gap.", "An atomic sphere holds only a third to three quarters of a 4d or 5d ion's spin.", "Coordinates of k are in the reciprocal axes of the conventional cell.", "The remaining notes are on the crystal's structure and ground state.", "The magnetic orders were compared without spin–orbit coupling, which is strong on Os, and can change which is lowest.", "r²SCAN can choose the wrong magnetic order, or give one to a crystal that really has none."], "caution": "Some of these results are doubtful; see the notes after them.", "structure": {"cell": {"a": 6.408, "b": 10.975, "c": 6.424, "beta": 109.59}, "sites": [["Rb", "2a", 0, 0, 0], ["Rb", "4g", 0, 0.3285, 0], ["K", "4h", 0, 0.1656, 0.5], ["Os", "2d", 0, 0.5, 0.5], ["O", "4i", 0.3177, 0, 0.6857], ["O", "8j", 0.1828, 0.3777, 0.6803]], "relaxed_in": "r²SCAN", "starting_structure": "a calculated one from the Alexandria database"}, "values": {"band_gap_eV": 1.35, "gap_type": "indirect", "valence_top_at": "zone-boundary point k = (0.5, 0.5, 0)", "conduction_bottom_at": "zone-boundary point k = (0, 1, 0)", "least_direct_gap_eV": 1.4, "least_direct_gap_at": "near k = (0.24, 0.21, −0.26)", "band_gap_with_spin_orbit_eV": null, "sizes_of_the_largest_moments_within_atomic_spheres_μB": {"Os": 0.43}}, "ground_state": {"method": "r²SCAN", "program": "dft", "energy_above_hull_meV_per_atom": 0, "band_gap_eV": 0.15, "band_gap_with_spin_orbit_eV": 0.16, "magnetic_order": "ferromagnetic", "kind_of_order_is_decided_in_this_method": false}, "notes_on_the_results": {"notes": ["Both edges belong to the majority spin.", "HSE06 can hold up moments and open a false gap in a compound of a 4d or 5d metal that is really a metal, as many ruthenates and molybdates are.", "HSE06 with spin–orbit coupling isn't set up here for magnets. The change that the coupling makes in r²SCAN would leave a gap of 1.36 eV, but what it does to this partly filled shell there needn't hold in HSE06.", "The remaining notes are on the crystal's structure and ground state.", "The magnetic order is undecided, since an order that lay near or below parallel spins in rougher runs has no final run on this structure.", "A distortion to a lower symmetry strains the crystal by up to 0.5% and shifts atoms by up to 0.04 Å, which is averaged out in the structure that is given."]}, "run_times": {"this_property": ["HSE06 single point with band energies, 2 runs (12 atoms, 48 k-points, spin-polarised): 60 s (bands at 14 k-points) and 86 s (bands at 11 k-points) on 16 vCPUs (Intel Xeon)."]}}